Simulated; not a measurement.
{"formula": "CsTl2AcCl6", "space_group": "R3", "property": "relaxed structure and formation energy", "method": {"name": "r²SCAN+rVV10", "program": "our DFT code", "known_error": "On compounds with a large volume per atom in our tests, it missed measured formation enthalpies by 0.06 eV per atom and volumes by 1.7% on average."}, "notes": ["The values with spin–orbit coupling rest on a further run, with no atom moved. All the others leave it out. In our tests on six compounds, our DFT code and VASP differed by 0.01 eV per atom on average in the coupling's effect on the formation energy.", "The hull is built from a list of measured and predicted phases of these elements, in the same method. Most of those were relaxed by a learned potential and then loosely by DFT, which in a few left the potential's cell as it was.", "Without spin–orbit coupling, which lowers free atoms of Tl, Pb, Bi and Po, the cohesive energy is too high.", "A label such as Tl1 counts that element's sites, in the structure's order.", "The formation energy is relative to bcc Cs, hcp Tl, fcc Ac and Cl₂ molecules.", "Our list of phases has no other structure of this formula, so none was compared.", "Actinium has no stable isotope, so this crystal is radioactive.", "Without spin–orbit coupling, the gap in r²SCAN+rVV10 of a halide of Tl or Pb is typically about 10% too narrow.", "With spin–orbit coupling a gap in r²SCAN+rVV10 is usually too narrow, so it needn't be nearer the real one than the gap without."], "caution": "Some of these results are doubtful; see the notes after them.", "values": {"formation_energy_eV_per_atom": -2.056, "energy_above_hull_meV_per_atom": 94, "cohesive_energy_eV_per_atom": 3.78, "band_gap_eV": 4.53, "gap_is_direct": false, "least_direct_gap_eV": 4.73, "density_g_per_cm3": 4.46, "volume_Å3_per_atom": 36.55, "magnetic_order": "none", "formation_energy_with_spin_orbit_eV_per_atom": -2.018, "band_gap_with_spin_orbit_eV": 4.16, "least_direct_gap_with_spin_orbit_eV": 4.34, "dimensions_of_bonding": 3, "is_polar": true, "nearest_neighbours_Å": {"Ac–Cl": 2.88, "Tl–Cl": 3.12, "Cs–Cl": 3.35}, "neighbours": {"Cs": "6 Cl (3 at 3.35 and 3 at 3.49 Å)", "Tl1": "6 Cl (3 at 3.14 and 3 at 3.23 Å)", "Tl2": "6 Cl (3 at 3.12 and 3 at 3.22 Å)", "Ac": "6 Cl (3 at 2.88 and 3 at 2.90 Å) [AcCl₆ octahedron, angles 80 to 102°]", "Cl1": "1 Ac at 2.88 Å, 2 Tl at 3.22 and 3.23 Å and 1 Cs at 3.49 Å", "Cl2": "1 Ac at 2.90 Å, 2 Tl at 3.12 and 3.14 Å and 1 Cs at 3.35 Å"}, "lowest_mixture_of_other_formulas": [{"formula": "TlCl", "space_group": "Pm-3m", "share_of_atoms": 0.4, "formation_energy_eV_per_atom": -1.214, "structure_is_from": "the Materials Project"}, {"formula": "Cs2AcCl5", "space_group": "Pnma", "share_of_atoms": 0.4, "formation_energy_eV_per_atom": -2.678, "structure_is_by_analogy": true}, {"formula": "AcCl3", "space_group": "P6_3/m", "share_of_atoms": 0.2, "formation_energy_eV_per_atom": -2.962, "structure_is_from": "the Materials Project"}], "energy_above_that_mixture_meV_per_atom": 94}, "structure": {"cell": {"a": 8.202, "c": 18.817}, "sites": [["Cs", "3a", 0, 0, 0], ["Tl", "3a", 0, 0, 0.2324], ["Tl", "3a", 0, 0, 0.7521], ["Ac", "3a", 0, 0, 0.5276], ["Cl", "9b", 0.0458, 0.7151, 0.1266], ["Cl", "9b", 0.0917, 0.3893, 0.298]], "relaxed_in": "r²SCAN+rVV10", "before_relaxation": {"source": "a calculated one from the Alexandria database", "space_group": "R3", "cell": {"a": 8.152, "c": 21.286}, "sites": [["Cs", "3a", 0, 0, 0], ["Tl", "3a", 0, 0, 0.2071], ["Tl", "3a", 0, 0, 0.7167], ["Ac", "3a", 0, 0, 0.5132], ["Cl", "9b", 0.0392, 0.6944, 0.1132], ["Cl", "9b", 0.0776, 0.3863, 0.2697]]}}, "notes_on_the_results": {"notes": ["DFT reaches this structure both by itself and after a learned potential has taken the relaxation's first steps. No distortion of lower symmetry was looked for, except any that an order of spins or orbitals brings, so the crystal may be unstable against one.", "The crystal's relaxation moved far from the starting structure.", "Through its 6 Cl, Tl1 shares edges with 3 Ac, and corners with 6 Tl (Tl–Cl–Tl 117 to 140°). Through its 6 Cl, Tl2 shares a face with 1 Ac, and corners with 6 Tl (Tl–Cl–Tl 117 to 140°) and 3 Ac. Through its 6 Cl, Ac shares a face with 1 Tl, edges with 3 Tl, and corners with 3 Tl. That count leaves out Cs.", "No moments survive from a start with parallel spins.", "The band gap is indirect, from Γ to the zone-boundary point k = (0, 0.5, 1). The least direct gap lies at the zone-boundary point k = (0, 0.5, 1). Here k is in the reciprocal axes of the conventional cell."]}, "run_times": {"relaxation_and_ground_state": ["The learned potential PET-MAD, first guess at the structure, which DFT may not use (10 atoms): 18 s on 4 vCPUs (Intel Xeon).", "Our DFT code, r²SCAN+rVV10 single point, 3 runs (10 atoms, 3×3×3 k-mesh): from 32 s to 3.3 min (spin-polarised) on 4 vCPUs (Intel Xeon), summing to 5.4 min.", "Our DFT code, r²SCAN+rVV10 relaxation, 4 runs (10 atoms): from 75 s (3×3×3 k-mesh, 2 steps) to 9.6 min (3×3×3 k-mesh, 14 steps) on 4 vCPUs (Intel Xeon), summing to 21 min.", "Our DFT code, r²SCAN+rVV10 relaxation (10 atoms, 5×5×5 k-mesh, 2 steps): 15 s on 16 vCPUs (AMD EPYC).", "Our DFT code, r²SCAN+rVV10 single point with band energies (10 atoms, 3×3×3 k-mesh, bands at 47 k-points): 22 s on 16 vCPUs (Intel Xeon).", "Our DFT code, r²SCAN+rVV10 single point with band energies (10 atoms, 3×3×3 k-mesh, bands at 26 k-points): 60 s on 4 vCPUs (Intel Xeon).", "Our DFT code, r²SCAN+rVV10+SOC single point with band energies, 2 runs (10 atoms, 3×3×3 k-mesh): 63 s (bands at 10 k-points) and 5.2 min (with a search for the band edges over many further k-points) on 16 vCPUs (Intel Xeon).", "Together these used 3.7 vCPU-hours."]}}